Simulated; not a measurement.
{"formula": "Mg3SeS2", "space_group": "Immm", "property": "point defect", "of": {"defect": "Li on Mg's site", "site": ["Mg", "2a", 0, 0, 0]}, "method": {"name": "r²SCAN supercell at one k-point, searched from several starting structures in PBEsol, corrected for its size, and set against HSE06's band edges", "program": "VASP 6.6.1, with our DFT code for the band edges and the permittivity, and pydefect 0.10.1 for the correction", "known_error": "Twenty-four acceptors' levels were 0.26 eV from measured ones on average, and mostly too deep, and localised holes were up to 0.8 eV too deep; formation energies were 0.5 eV off for Schottky and Frenkel pairs, nearly all in halides, and a like calculation of neutral oxygen vacancies was 0.8 eV off."}, "notes": ["Aligned by the mean electrostatic potential, HSE06's valence-band top lies 0.37 eV below r²SCAN's, and its conduction-band bottom 0.08 eV below r²SCAN's, whose gap is 2.93 eV with the supercell's settings. Unless it is said below, a deep level stays put while those edges move, so its depth changes by that edge's shift.", "The remaining notes are on the crystal's structure and ground state.", "The gap in r²SCAN is typically 20 to 30% too narrow, by our tests."], "caution": "Some of these results are doubtful; see the notes after them.", "structure": {"cell": {"a": 3.74, "b": 5.302, "c": 11.236}, "sites": [["Mg", "2a", 0, 0, 0], ["Mg", "4i", 0, 0, 0.3254], ["Se", "2d", 0.5, 0, 0.5], ["S", "4j", 0.5, 0, 0.1665]], "relaxed_in": "r²SCAN", "starting_structure": "a calculated one from the Alexandria database"}, "values": {"host_band_gap_eV": 3.22, "stable_charges": [0, -1], "further_charges_may_be_stable": true, "transition_levels": [{"charges": "0/-1", "above_valence_band_eV": 0.43, "below_conduction_band_eV": 2.79}], "formation_energy_with_fermi_level_at_valence_band_top_eV": {"+1": 1.58, "0": 0.92, "-1": 1.34}, "formation_energy_with_fermi_level_in_mid_gap_eV": -0.27, "growth_for_these_energies": {"favours_the_defect": "most", "chemical_potentials_from_elements_at_0_K_eV": {"Li": -2.13, "Mg": -2.91}, "in_equilibrium_with": ["the phases into which the crystal would decompose, in its place", "solid MgSe from the Materials Project", "solid Li₂Se from the Materials Project", "solid MgSe₂ from the Materials Project"]}, "unpaired_electrons": {"0": 1, "-1": 0}}, "ground_state": {"method": "r²SCAN", "program": "our DFT code", "energy_above_hull_meV_per_atom": 15, "magnetic_order": "none"}, "notes_on_the_results": {"notes": ["Charges from +1 to −1 were calculated, in a supercell of 54 atoms whose images lie 11.2 Å apart. There, at one mean-value k-point, away from Γ, VASP relaxed ten defect structures with PBEsol, and then, with r²SCAN, the best at each charge that the defect held. A relaxation stops, often at its first step in the second functional, once it is predicted to gain under 4 meV more in the first or 8 meV in the second, and that gain is counted. One that runs out of steps may have up to 50 meV left. The size correction (after Kumagai and Oba) uses a static permittivity of 15.5 to 17.0 by axis. Of two sites it is on the one that is lowest at a charge of −1, by 0.02 eV in PBEsol. Its other charges were started only there, and on another site its levels may differ.", "At the level (0/−1) the hole is localised on a single Se (one with 1 Li and 5 Mg neighbours), though it is at the point of spreading. Its energy is taken from the orbital that it empties, in the distorted cell with that orbital filled, since r²SCAN would spread it out, and moves with the valence-band top from r²SCAN to HSE06. In our tests holes that spread this far over their neighbours came out 0.2 to 0.3 eV too deep in a cell of the usual size. It isn't known whether the defect can turn positive, since no starting structure put a second hole into the first one's distortion.", "At a charge of −1, it has 2 Se at 2.65 Å and 4 S at 2.70 Å, where Mg had 2 Se at 2.65 Å and 4 S at 2.65 Å. At a charge of 0 the defect has the localised hole. 37% of its orbital is on one Se, with 26% in all on two more Se and 14% in all on two S nearby. The first Se's 5 bonds to Mg, of 2.62 to 2.69 Å, lengthen by between 0.05 and 0.10 Å, and its bond to Li, of 2.65 Å, lengthens by 0.07 Å.", "At a charge of +1 it or the atoms near it can rearrange, but the best such structure that was found misses being stable by 0.66 eV where it comes nearest: it has 4 S at 2.43 to 2.50 Å and 2 Se at 2.78 Å, where Mg had 2 Se at 2.65 Å and 4 S at 2.65 Å, and lies 0.4 Å off the site, and 2 S atoms have moved 0.8 Å towards the defect's site, and two S have formed a bond of 2.16 Å.", "These energies put the crystal 15 meV per atom above its competing phases of other formulas, which is within the functional's error, so it is taken as level with them, which narrows the chemical potentials' range or fixes them.", "The following capture's numbers are only for information, and aren't settled, since the carrier is loosely trapped, and in GaN such a one's emission came out 0.8 eV too low. At a charge of 0 the defect can capture an electron from the conduction-band bottom, which frees 2.80 eV. The atoms then move, by 1.3 amu^½ Å in mass-weighted distance, and give 0.46 eV to phonons, so the emission peaks at 2.34 eV. Of that relaxation, 0.25 eV is the correction for the cell's size, mostly for the ions' polarisation beyond it. The motion and its forces are only those within the cell. By the forces that set off that motion, the phonons' mean energy is 40 meV, and so the Huang–Rhys factor is 11. That makes the band 0.32 eV wide at half its height in the cold, and 0.39 eV at 300 K. The two states' parabolas cross 3.0 eV up, which is the classical barrier to capture without light. Any error in HSE06's gap passes into these energies.", "With the Fermi level less than 1.88 eV below the conduction-band bottom its energy is below zero, so it would form until it had pushed the Fermi level back.", "Only the nearest neighbours are listed, so longer bonds may be left out. HSE06 often makes so wide a gap too narrow, by a few tenths of an eV or, in the widest, by over 2 eV, so levels may lie further from one edge or both than is given, and one just inside the true gap may be missed. The edges' error also passes into the formation energies of charged states, and of those with a shallow or localised carrier."]}, "run_times": {"this_property": ["Our DFT code, r²SCAN single point (6 atoms, 72 k-points): 7 s on 4 vCPUs (AMD EPYC).", "Our DFT code, HSE06 single point with band energies (6 atoms, 72 k-points, bands at 1 k-point): 22 s on 16 vCPUs (AMD EPYC).", "Our DFT code, r²SCAN single point with band energies (6 atoms, 243 k-points, bands at 4 k-points): 10 s on 4 vCPUs (AMD EPYC).", "Our DFT code, r²SCAN DFPT Γ-point phonons, permittivity and Born charges with their ground state (6 atoms, 135 k-points, further k-points of its own for the field's response): 13 s on 16 vCPUs (AMD EPYC).", "pydefect, finite-size charge corrections, 14 runs: 2 to 3 s each on 4 vCPUs, summing to 31 s.", "Its runs, timed or not, include those on the perfect crystal, and any on an element, but not those behind its hull of competing phases."]}}